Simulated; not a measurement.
{"series": "A molecule parts over two of the surface's atoms (the etchant: HX; the proton's relay: none; the surface: bare α-Al₂O₃(1-102); the earlier steps: 1 × HX on one O; the atoms to which its halves are drawn: Al and OH)", "what_changes": "the halogen X", "about": "These values are gathered from the members' own records, and the series may have further members that aren't given here. A pair of members is compared in the methods that have both. The methods disagree on it if two put it in opposite orders, each by more than any stated margin, and it's otherwise too close to tell if one is within that margin. Signs are counted likewise. A percentage is null where the mean size is within the margin. Agreement between methods doesn't show that they're right.", "quantities": [{"quantity": "the barrier from the lowest earlier minimum on the surface to the saddle, in eV", "methods_and_checks": ["Plane-wave PAW DFT on slabs in VASP 6.6.1, with no zero-point terms. A learned potential proposed the structures, r²SCAN+rVV10 converged them, and any other method is a single point on those. This sort of step hasn't been checked against measurements. Where 17 saddles from the same search were set against experiments, mostly for small molecules on silicon and metals, r²SCAN+rVV10's energy from the gas was off by 0.38 eV on average (70% of their mean size), and too low in 16. These checks, and any counts of repeated searches, are from calculations in our DFT code, another code. The quickest 26 of 28 steps that were searched afresh in both codes had the same sort of outcome, though in one a search found only a part of the path. Their r²SCAN+rVV10 barriers and other energies differed by a mean 0.018 eV (under 2%), and by at most 0.05 eV but for two reaction energies (0.13 and 0.28 eV), whose searches probably found different products. The other 2 weren't compared. RPBE has no dispersion term, so can put a state that dispersion binds, as it does a large adsorbed molecule, far too high. The methods' agreement is therefore also counted without it."], "members": [{"member": "F", "note": "Its own record lists a doubt.", "r²SCAN+rVV10": 1.09, "HSE06-D3(BJ)": 1.09, "rev-vdW-DF2": 1.0, "RPBE": 0.83}, {"member": "Cl", "note": "Its own record lists a doubt. It counts from an adsorbed form off the path, and 0.54 eV of it in r²SCAN+rVV10 is only the rise from there to the path's start. Its path starts after some of the surface's atoms have changed their bonds, whose barrier wasn't calculated.", "r²SCAN+rVV10": 1.0, "HSE06-D3(BJ)": 0.95, "rev-vdW-DF2": 0.95, "RPBE": 0.83}, {"member": "Br", "note": "Its own record lists a doubt. Its path starts after some of the surface's atoms have changed their bonds, whose barrier wasn't calculated.", "r²SCAN+rVV10": 0.96, "HSE06-D3(BJ)": 0.94, "rev-vdW-DF2": 0.9, "RPBE": 0.8}], "agreement": {"margin": 0.03, "all methods but RPBE": {"on_each_member's_sign": {"agree": 3, "disagree": 0}, "on_each_pair's_order": {"agree": 2, "disagree": 0, "too_close_to_tell": 1}}, "all methods": {"on_each_member's_sign": {"agree": 3, "disagree": 0}, "on_each_pair's_order": {"agree": 0, "disagree": 0, "too_close_to_tell": 3}}, "HSE06-D3(BJ) against r²SCAN+rVV10": {"on_each_member's_sign": {"agree": 3, "disagree": 0}, "on_each_pair's_order": {"agree": 2, "disagree": 0, "too_close_to_tell": 1}, "mean_difference": -0.0233, "mean_absolute_difference_as_percent_of_the_mean_size": 2.3, "mean_absolute_difference_in_changes_between_members_as_percent_of_their_mean_size": 38.5}, "rev-vdW-DF2 against r²SCAN+rVV10": {"on_each_member's_sign": {"agree": 3, "disagree": 0}, "on_each_pair's_order": {"agree": 3, "disagree": 0}, "mean_difference": -0.0667, "mean_absolute_difference_as_percent_of_the_mean_size": 6.6, "mean_absolute_difference_in_changes_between_members_as_percent_of_their_mean_size": 30.8}, "RPBE against r²SCAN+rVV10": {"on_each_member's_sign": {"agree": 3, "disagree": 0}, "on_each_pair's_order": {"agree": 0, "disagree": 0, "too_close_to_tell": 3}, "mean_difference": -0.197, "mean_absolute_difference_as_percent_of_the_mean_size": 19.3, "mean_absolute_difference_in_changes_between_members_as_percent_of_their_mean_size": 76.9}}}, {"quantity": "the largest rise on the whole way from the reactants to the products, any desorption included, in eV", "methods_and_checks": ["Plane-wave PAW DFT on slabs in VASP 6.6.1, with no zero-point terms. A learned potential proposed the structures, r²SCAN+rVV10 converged them, and any other method is a single point on those. This sort of step hasn't been checked against measurements. Where 17 saddles from the same search were set against experiments, mostly for small molecules on silicon and metals, r²SCAN+rVV10's energy from the gas was off by 0.38 eV on average (70% of their mean size), and too low in 16. These checks, and any counts of repeated searches, are from calculations in our DFT code, another code. The quickest 26 of 28 steps that were searched afresh in both codes had the same sort of outcome, though in one a search found only a part of the path. Their r²SCAN+rVV10 barriers and other energies differed by a mean 0.018 eV (under 2%), and by at most 0.05 eV but for two reaction energies (0.13 and 0.28 eV), whose searches probably found different products. The other 2 weren't compared. RPBE has no dispersion term, so can put a state that dispersion binds, as it does a large adsorbed molecule, far too high. The methods' agreement is therefore also counted without it."], "members": [{"member": "F", "note": "Its own record lists a doubt. In r²SCAN+rVV10 its surface after the step lies 1.80 eV above the lowest product found, so a better way to the gas may need up to that much less.", "r²SCAN+rVV10": 3.43, "HSE06-D3(BJ)": 3.28, "rev-vdW-DF2": 2.97, "RPBE": 1.86}, {"member": "Cl", "note": "Its own record lists a doubt. Its path starts after some of the surface's atoms have changed their bonds, whose barrier wasn't calculated. Once what leaves is taken away, Cl151 moves by 2.2 Å and bonds to Al131. No path with both motions was calculated, and one may rise higher.", "r²SCAN+rVV10": 1.9, "HSE06-D3(BJ)": 1.69, "rev-vdW-DF2": 1.71, "RPBE": 1.05}, {"member": "Br", "note": "Its own record lists a doubt. Its path starts after some of the surface's atoms have changed their bonds, whose barrier wasn't calculated. Once what leaves is taken away, Br153 moves by 2.3 Å and bonds to Al131. No path with both motions was calculated, and one may rise higher.", "r²SCAN+rVV10": 1.9, "HSE06-D3(BJ)": 1.65, "rev-vdW-DF2": 1.71, "RPBE": 1.06}], "agreement": {"margin": 0.03, "all methods but RPBE": {"on_each_member's_sign": {"agree": 3, "disagree": 0}, "on_each_pair's_order": {"agree": 2, "disagree": 0, "too_close_to_tell": 1}}, "all methods": {"on_each_member's_sign": {"agree": 3, "disagree": 0}, "on_each_pair's_order": {"agree": 2, "disagree": 0, "too_close_to_tell": 1}}, "HSE06-D3(BJ) against r²SCAN+rVV10": {"on_each_member's_sign": {"agree": 3, "disagree": 0}, "on_each_pair's_order": {"agree": 2, "disagree": 0, "too_close_to_tell": 1}, "mean_difference": -0.203, "mean_absolute_difference_as_percent_of_the_mean_size": 8.4, "mean_absolute_difference_in_changes_between_members_as_percent_of_their_mean_size": 6.5}, "rev-vdW-DF2 against r²SCAN+rVV10": {"on_each_member's_sign": {"agree": 3, "disagree": 0}, "on_each_pair's_order": {"agree": 2, "disagree": 0, "too_close_to_tell": 1}, "mean_difference": -0.28, "mean_absolute_difference_as_percent_of_the_mean_size": 11.6, "mean_absolute_difference_in_changes_between_members_as_percent_of_their_mean_size": 17.6}, "RPBE against r²SCAN+rVV10": {"on_each_member's_sign": {"agree": 3, "disagree": 0}, "on_each_pair's_order": {"agree": 2, "disagree": 0, "too_close_to_tell": 1}, "mean_difference": -1.09, "mean_absolute_difference_as_percent_of_the_mean_size": 45.1, "mean_absolute_difference_in_changes_between_members_as_percent_of_their_mean_size": 47.7}}}, {"quantity": "the saddle's energy from the gas, in eV", "methods_and_checks": ["Plane-wave PAW DFT on slabs in VASP 6.6.1, with no zero-point terms. A learned potential proposed the structures, r²SCAN+rVV10 converged them, and any other method is a single point on those. This sort of step hasn't been checked against measurements. Where 17 saddles from the same search were set against experiments, mostly for small molecules on silicon and metals, r²SCAN+rVV10's energy from the gas was off by 0.38 eV on average (70% of their mean size), and too low in 16. These checks, and any counts of repeated searches, are from calculations in our DFT code, another code. The quickest 26 of 28 steps that were searched afresh in both codes had the same sort of outcome, though in one a search found only a part of the path. Their r²SCAN+rVV10 barriers and other energies differed by a mean 0.018 eV (under 2%), and by at most 0.05 eV but for two reaction energies (0.13 and 0.28 eV), whose searches probably found different products. The other 2 weren't compared. RPBE has no dispersion term, so can put a state that dispersion binds, as it does a large adsorbed molecule, far too high. The methods' agreement is therefore also counted without it."], "members": [{"member": "F", "note": "Its own record lists a doubt.", "r²SCAN+rVV10": -0.45, "HSE06-D3(BJ)": -0.31, "rev-vdW-DF2": -0.33, "RPBE": -0.01}, {"member": "Cl", "note": "Its own record lists a doubt. Its path starts after some of the surface's atoms have changed their bonds, whose barrier wasn't calculated.", "r²SCAN+rVV10": 0.09, "HSE06-D3(BJ)": 0.07, "rev-vdW-DF2": 0.15, "RPBE": 0.6}, {"member": "Br", "note": "Its own record lists a doubt. Its path starts after some of the surface's atoms have changed their bonds, whose barrier wasn't calculated.", "r²SCAN+rVV10": 0.11, "HSE06-D3(BJ)": 0.06, "rev-vdW-DF2": 0.13, "RPBE": 0.6}], "agreement": {"margin": 0.03, "all methods but RPBE": {"on_each_member's_sign": {"agree": 3, "disagree": 0}, "on_each_pair's_order": {"agree": 2, "disagree": 0, "too_close_to_tell": 1}}, "all methods": {"on_each_member's_sign": {"agree": 2, "disagree": 0, "too_close_to_tell": 1}, "on_each_pair's_order": {"agree": 2, "disagree": 0, "too_close_to_tell": 1}}, "HSE06-D3(BJ) against r²SCAN+rVV10": {"on_each_member's_sign": {"agree": 3, "disagree": 0}, "on_each_pair's_order": {"agree": 2, "disagree": 0, "too_close_to_tell": 1}, "mean_difference": 0.0233, "mean_absolute_difference_as_percent_of_the_mean_size": 32.3, "mean_absolute_difference_in_changes_between_members_as_percent_of_their_mean_size": 33.9}, "rev-vdW-DF2 against r²SCAN+rVV10": {"on_each_member's_sign": {"agree": 3, "disagree": 0}, "on_each_pair's_order": {"agree": 2, "disagree": 0, "too_close_to_tell": 1}, "mean_difference": 0.0667, "mean_absolute_difference_as_percent_of_the_mean_size": 30.8, "mean_absolute_difference_in_changes_between_members_as_percent_of_their_mean_size": 17.9}, "RPBE against r²SCAN+rVV10": {"on_each_member's_sign": {"agree": 2, "disagree": 0, "too_close_to_tell": 1}, "on_each_pair's_order": {"agree": 2, "disagree": 0, "too_close_to_tell": 1}, "mean_difference": 0.48, "mean_absolute_difference_as_percent_of_the_mean_size": 221.5, "mean_absolute_difference_in_changes_between_members_as_percent_of_their_mean_size": 12.5}}}, {"quantity": "the adsorption energy, in eV", "methods_and_checks": ["Plane-wave PAW DFT on slabs in VASP 6.6.1, with no zero-point terms. A learned potential proposed the structures, r²SCAN+rVV10 converged them, and any other method is a single point on those. This sort of step hasn't been checked against measurements. Where 17 saddles from the same search were set against experiments, mostly for small molecules on silicon and metals, r²SCAN+rVV10's energy from the gas was off by 0.38 eV on average (70% of their mean size), and too low in 16. These checks, and any counts of repeated searches, are from calculations in our DFT code, another code. The quickest 26 of 28 steps that were searched afresh in both codes had the same sort of outcome, though in one a search found only a part of the path. Their r²SCAN+rVV10 barriers and other energies differed by a mean 0.018 eV (under 2%), and by at most 0.05 eV but for two reaction energies (0.13 and 0.28 eV), whose searches probably found different products. The other 2 weren't compared. RPBE has no dispersion term, so can put a state that dispersion binds, as it does a large adsorbed molecule, far too high. The methods' agreement is therefore also counted without it."], "members": [{"member": "F", "note": "Its own record lists a doubt.", "r²SCAN+rVV10": -1.55, "HSE06-D3(BJ)": -1.39, "rev-vdW-DF2": -1.33, "RPBE": -0.84}, {"member": "Cl", "note": "Its own record lists a doubt. Its path starts after some of the surface's atoms have changed their bonds, whose barrier wasn't calculated.", "r²SCAN+rVV10": -0.91, "HSE06-D3(BJ)": -0.88, "rev-vdW-DF2": -0.8, "RPBE": -0.24}, {"member": "Br", "note": "Its own record lists a doubt. Its path starts after some of the surface's atoms have changed their bonds, whose barrier wasn't calculated.", "r²SCAN+rVV10": -0.85, "HSE06-D3(BJ)": -0.88, "rev-vdW-DF2": -0.77, "RPBE": -0.2}], "agreement": {"margin": 0.03, "all methods but RPBE": {"on_each_member's_sign": {"agree": 3, "disagree": 0}, "on_each_pair's_order": {"agree": 2, "disagree": 0, "too_close_to_tell": 1}}, "all methods": {"on_each_member's_sign": {"agree": 3, "disagree": 0}, "on_each_pair's_order": {"agree": 2, "disagree": 0, "too_close_to_tell": 1}}, "HSE06-D3(BJ) against r²SCAN+rVV10": {"on_each_member's_sign": {"agree": 3, "disagree": 0}, "on_each_pair's_order": {"agree": 2, "disagree": 0, "too_close_to_tell": 1}, "mean_difference": 0.0533, "mean_absolute_difference_as_percent_of_the_mean_size": 6.6, "mean_absolute_difference_in_changes_between_members_as_percent_of_their_mean_size": 27.1}, "rev-vdW-DF2 against r²SCAN+rVV10": {"on_each_member's_sign": {"agree": 3, "disagree": 0}, "on_each_pair's_order": {"agree": 2, "disagree": 0, "too_close_to_tell": 1}, "mean_difference": 0.137, "mean_absolute_difference_as_percent_of_the_mean_size": 12.4, "mean_absolute_difference_in_changes_between_members_as_percent_of_their_mean_size": 20.0}, "RPBE against r²SCAN+rVV10": {"on_each_member's_sign": {"agree": 3, "disagree": 0}, "on_each_pair's_order": {"agree": 3, "disagree": 0}, "mean_difference": 0.677, "mean_absolute_difference_as_percent_of_the_mean_size": 61.3, "mean_absolute_difference_in_changes_between_members_as_percent_of_their_mean_size": 8.6}}}, {"quantity": "the reaction energy, in eV", "methods_and_checks": ["Plane-wave PAW DFT on slabs in VASP 6.6.1, with no zero-point terms. A learned potential proposed the structures, r²SCAN+rVV10 converged them, and any other method is a single point on those. This sort of step hasn't been checked against measurements. Where 17 saddles from the same search were set against experiments, mostly for small molecules on silicon and metals, r²SCAN+rVV10's energy from the gas was off by 0.38 eV on average (70% of their mean size), and too low in 16. These checks, and any counts of repeated searches, are from calculations in our DFT code, another code. The quickest 26 of 28 steps that were searched afresh in both codes had the same sort of outcome, though in one a search found only a part of the path. Their r²SCAN+rVV10 barriers and other energies differed by a mean 0.018 eV (under 2%), and by at most 0.05 eV but for two reaction energies (0.13 and 0.28 eV), whose searches probably found different products. The other 2 weren't compared. RPBE has no dispersion term, so can put a state that dispersion binds, as it does a large adsorbed molecule, far too high. The methods' agreement is therefore also counted without it."], "members": [{"member": "F", "note": "Its own record lists a doubt. It's to the lowest product found. The path's own is +1.88 eV in r²SCAN+rVV10. The lowest product also has Al111–F151, Al131–F151 and Al136–F151 formed, and Al134–F151 parted, which its energy includes.", "r²SCAN+rVV10": 0.08, "HSE06-D3(BJ)": 0.13, "rev-vdW-DF2": 0.13, "RPBE": -0.06}, {"member": "Cl", "note": "Its own record lists a doubt. Its path starts after some of the surface's atoms have changed their bonds, whose barrier wasn't calculated.", "r²SCAN+rVV10": 0.99, "HSE06-D3(BJ)": 0.81, "rev-vdW-DF2": 0.92, "RPBE": 0.81}, {"member": "Br", "note": "Its own record lists a doubt. Its path starts after some of the surface's atoms have changed their bonds, whose barrier wasn't calculated.", "r²SCAN+rVV10": 1.04, "HSE06-D3(BJ)": 0.77, "rev-vdW-DF2": 0.94, "RPBE": 0.86}], "agreement": {"margin": 0.03, "all methods but RPBE": {"on_each_member's_sign": {"agree": 3, "disagree": 0}, "on_each_pair's_order": {"agree": 2, "disagree": 1}}, "all methods": {"on_each_member's_sign": {"agree": 2, "disagree": 1}, "on_each_pair's_order": {"agree": 2, "disagree": 1}}, "HSE06-D3(BJ) against r²SCAN+rVV10": {"on_each_member's_sign": {"agree": 3, "disagree": 0}, "on_each_pair's_order": {"agree": 2, "disagree": 1}, "mean_difference": -0.133, "mean_absolute_difference_as_percent_of_the_mean_size": 23.7, "mean_absolute_difference_in_changes_between_members_as_percent_of_their_mean_size": 33.3}, "rev-vdW-DF2 against r²SCAN+rVV10": {"on_each_member's_sign": {"agree": 3, "disagree": 0}, "on_each_pair's_order": {"agree": 2, "disagree": 0, "too_close_to_tell": 1}, "mean_difference": -0.04, "mean_absolute_difference_as_percent_of_the_mean_size": 10.4, "mean_absolute_difference_in_changes_between_members_as_percent_of_their_mean_size": 15.6}, "RPBE against r²SCAN+rVV10": {"on_each_member's_sign": {"agree": 2, "disagree": 1}, "on_each_pair's_order": {"agree": 3, "disagree": 0}, "mean_difference": -0.167, "mean_absolute_difference_as_percent_of_the_mean_size": 23.7, "mean_absolute_difference_in_changes_between_members_as_percent_of_their_mean_size": 4.2}}}]}